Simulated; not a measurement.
{"material": "amorphous Sm₂O₃ on GaN", "family": "amorphous insulators on GaN and silicon carbide", "design": {"channel": "GaN", "host": "Sm", "guest": null, "share": 0.1, "nitrogen": 0}, "what": "one periodic stack of partly crystallised Sm₂O₃ and GaN(0001), with two interfaces", "formula": "Ga120Sm40H18N120O69", "method": "Quenched from the melt with the learned potential PET-MAD, and partly relaxed in r²SCAN (our DFT code) with the channel's inner planes held. The barriers use this stack's line-up, HSE06 edges for the channel, and dielectric-dependent PBE0 edges for the vibrating glass. The channel is two mirrored halves, whose backs are capped with hydrogen and face each other across a gap.", "check_against_measurements": {"summary": "Barriers for holes were compared with 18 photoemission values from three groups, mostly of simple oxides on GaN. A change of insulator within one group's values was 0.63 eV off, against 1.03 eV for predicting no change, but among the metal oxides alone it was hardly better than predicting no change. Barriers for electrons failed the same check (1.6 eV off, no better than no change), and oxynitrides, the interface's own dipole and the other properties are unchecked.", "properties": {"barrier for holes": {"bar": "missed, with an error in a change of 0.63 eV, where 0.5 was allowed and predicting no change gives 1.03", "least_change_taken_as_resolved": "0.65 eV"}}, "failed": {"barrier for electrons": "an error in a change of 1.63 eV, against a bar of 0.50 and 1.60 for predicting no change"}}, "known_limit": "Against 12 measured cases on GaN and SiC, ten of this method's conduction edges were within about 0.8 eV, as often high as low. MgO's was about 3 eV too low, and that of an oxide of Al and Ti 1.5 eV too high. So a change in the barrier for electrons between insulators was no better than predicting none. Where our DFT code holds a lanthanide's 4f shell in the core, it uses pslibrary's PAW files with an added f projector. That projector was set by agreement with VASP, so a repeat in VASP isn't wholly independent.", "caveats": ["The learned potential treated Sm as Y. DFT has Sm with its 4f shell in the core, so the edges leave out any 4f levels.", "By our own rule, a cell is partly crystallised if its cations' strongest Bragg peak is over half a perfect crystal's. Glassy ones have 0.15 to 0.4 of it, and some lie between.", "The hybrid's gaps of these glasses can miss those of real films by about 2 eV either way. Silica's is 9.9 eV against a measured 8.9 (Afanas'ev and Stesmans, 2000), and MgO's barriers on GaN are 2.3 eV for holes and 0.1 for electrons, against a measured 1.2 and 2.8 (Supardan and colleagues, 2019)."], "quench_ps": 13.8, "partly_crystallised": true, "strongest_bragg_peak_of_the_cations": 0.658, "barriers_ev": {"electrons": 0.437, "holes": 1.421}, "r2scan_gap_at_one_k_point_ev": 2.053, "largest_force_left_ev_angstrom": 0.037, "structure_from_learned_potential": {"lattice_angstrom": [[9.567, 5.524, 0.0], [-9.567, 5.524, 0.0], [0.0, 0.0, 45.58]], "sites_fractional": [["Ga", 0.0009, 0.4966, 0.6157], ["Ga", 0.1708, 0.8356, 0.6147], ["Ga", 0.9999, 0.9972, 0.6149], ["Ga", 0.1679, 0.3331, 0.616], ["Ga", 0.335, 0.6668, 0.6173], ["Ga", 0.3347, 0.167, 0.6172], ["Ga", 0.5036, 0.5008, 0.6156], ["Ga", 0.6682, 0.8332, 0.6153], ["Ga", 0.5029, 0.0007, 0.6151], ["Ga", 0.6675, 0.3334, 0.6152], ["Ga", 0.8348, 0.6653, 0.615], ["Ga", 0.8393, 0.1677, 0.6173], ["N", 0.1687, 0.6657, 0.602], ["N", 0.3374, 0.0029, 0.6014], ["N", 0.1678, 0.1661, 0.602], ["N", 0.335, 0.5001, 0.6022], ["N", 0.5005, 0.8327, 0.6017], ["N", 0.4996, 0.3321, 0.6016], ["N", 0.669, 0.6671, 0.6012], ["N", 0.8345, 0.0007, 0.6016], ["N", 0.6712, 0.167, 0.6021], ["N", 0.8351, 0.4988, 0.6013], ["N", 0.0017, 0.8318, 0.601], ["N", 0.0026, 0.3322, 0.6014], ["Ga", 0.1672, 0.6663, 0.5591], ["Ga", 0.3341, 0.0009, 0.5587], ["Ga", 0.1672, 0.1669, 0.5591], ["Ga", 0.3335, 0.5002, 0.5592], ["Ga", 0.4996, 0.8329, 0.5589], ["Ga", 0.4996, 0.3328, 0.5589], ["Ga", 0.667, 0.6668, 0.5586], ["Ga", 0.8334, 0.0006, 0.5589], ["Ga", 0.6677, 0.1667, 0.5591], ["Ga", 0.8337, 0.4999, 0.5587], ["Ga", 0.0001, 0.8331, 0.5585], ["Ga", 0.0002, 0.3329, 0.5588], ["N", 0.0, 0.5, 0.5445], ["N", 0.1667, 0.8333, 0.5445], ["N", 0.0, 0.0, 0.5445], ["N", 0.1667, 0.3333, 0.5445], ["N", 0.3333, 0.6667, 0.5445], ["N", 0.3333, 0.1667, 0.5445], ["N", 0.5, 0.5, 0.5445], ["N", 0.6667, 0.8333, 0.5445], ["N", 0.5, 0.0, 0.5445], ["N", 0.6667, 0.3333, 0.5445], ["N", 0.8333, 0.6667, 0.5445], ["N", 0.8333, 0.1667, 0.5445], ["Ga", 0.0, 0.5, 0.5016], ["Ga", 0.1667, 0.8333, 0.5016], ["Ga", 0.0, 0.0, 0.5016], ["Ga", 0.1667, 0.3333, 0.5016], ["Ga", 0.3333, 0.6667, 0.5016], ["Ga", 0.3333, 0.1667, 0.5016], ["Ga", 0.5, 0.5, 0.5016], ["Ga", 0.6667, 0.8333, 0.5016], ["Ga", 0.5, 0.0, 0.5016], ["Ga", 0.6667, 0.3333, 0.5016], ["Ga", 0.8333, 0.6667, 0.5016], ["Ga", 0.8333, 0.1667, 0.5016], ["N", 0.1667, 0.6667, 0.4876], ["N", 0.3333, 1.0, 0.4876], ["N", 0.1667, 0.1667, 0.4876], ["N", 0.3333, 0.5, 0.4876], ["N", 0.5, 0.8333, 0.4876], ["N", 0.5, 0.3333, 0.4876], ["N", 0.6667, 0.6667, 0.4876], ["N", 0.8333, 1.0, 0.4876], ["N", 0.6667, 0.1667, 0.4876], ["N", 0.8333, 0.5, 0.4876], ["N", 0.0, 0.8333, 0.4876], ["N", 1.0, 0.3333, 0.4876], ["Ga", 0.1667, 0.6667, 0.4446], ["Ga", 0.3333, 1.0, 0.4446], ["Ga", 0.1667, 0.1667, 0.4446], ["Ga", 0.3333, 0.5, 0.4446], ["Ga", 0.5, 0.8333, 0.4446], ["Ga", 0.5, 0.3333, 0.4446], ["Ga", 0.6667, 0.6667, 0.4446], ["Ga", 0.8333, 1.0, 0.4446], ["Ga", 0.6667, 0.1667, 0.4446], ["Ga", 0.8333, 0.5, 0.4446], ["Ga", 0.0, 0.8333, 0.4446], ["Ga", 1.0, 0.3333, 0.4446], ["N", 0.0, 0.5, 0.4306], ["N", 0.1667, 0.8333, 0.4306], ["N", 0.0, 0.0, 0.4306], ["N", 0.1667, 0.3333, 0.4306], ["N", 0.3333, 0.6667, 0.4306], ["N", 0.3333, 0.1667, 0.4306], ["N", 0.5, 0.5, 0.4306], ["N", 0.6667, 0.8333, 0.4306], ["N", 0.5, 0.0, 0.4306], ["N", 0.6667, 0.3333, 0.4306], ["N", 0.8333, 0.6667, 0.4306], ["N", 0.8333, 0.1667, 0.4306], ["Ga", 0.0, 0.5, 0.3876], ["Ga", 0.1667, 0.8333, 0.3876], ["Ga", 0.0, 0.0, 0.3876], ["Ga", 0.1667, 0.3333, 0.3876], ["Ga", 0.3333, 0.6667, 0.3876], ["Ga", 0.3333, 0.1667, 0.3876], ["Ga", 0.5, 0.5, 0.3876], ["Ga", 0.6667, 0.8333, 0.3876], ["Ga", 0.5, 0.0, 0.3876], ["Ga", 0.6667, 0.3333, 0.3876], ["Ga", 0.8333, 0.6667, 0.3876], ["Ga", 0.8333, 0.1667, 0.3876], ["N", 0.1667, 0.6667, 0.3736], ["N", 0.3333, 1.0, 0.3736], ["N", 0.1667, 0.1667, 0.3736], ["N", 0.3333, 0.5, 0.3736], ["N", 0.5, 0.8333, 0.3736], ["N", 0.5, 0.3333, 0.3736], ["N", 0.6667, 0.6667, 0.3736], ["N", 0.8333, 1.0, 0.3736], ["N", 0.6667, 0.1667, 0.3736], ["N", 0.8333, 0.5, 0.3736], ["N", 0.0, 0.8333, 0.3736], ["N", 1.0, 0.3333, 0.3736], ["H", 0.3333, 1.0, 0.3512], ["H", 0.1667, 0.1667, 0.3512], ["H", 0.3333, 0.5, 0.3512], ["H", 0.5, 0.8333, 0.3512], ["H", 0.6667, 0.6667, 0.3512], ["H", 0.6667, 0.1667, 0.3512], ["H", 0.8333, 0.5, 0.3512], ["H", 0.0, 0.8333, 0.3512], ["H", 1.0, 0.3333, 0.3512], ["Ga", 0.9995, 0.5004, 0.9999], ["Ga", 0.1667, 0.8336, 0.9982], ["Ga", 0.0005, 0.9973, 0.0003], ["Ga", 0.1685, 0.3331, 0.998], ["Ga", 0.3318, 0.6688, 0.9986], ["Ga", 0.3324, 0.1659, 0.9991], ["Ga", 0.5001, 0.4991, 0.0017], ["Ga", 0.6654, 0.8272, 0.0], ["Ga", 0.4994, 0.998, 0.0006], ["Ga", 0.6681, 0.332, 0.0005], ["Ga", 0.8312, 0.6611, 0.9993], ["Ga", 0.8335, 0.1637, 0.009], ["N", 0.1658, 0.6669, 0.0138], ["N", 0.3329, 0.9992, 0.0139], ["N", 0.1658, 0.1671, 0.0138], ["N", 0.3307, 0.5003, 0.0136], ["N", 0.5002, 0.8312, 0.0139], ["N", 0.4997, 0.33, 0.0142], ["N", 0.6678, 0.6648, 0.0151], ["N", 0.8323, 0.9959, 0.0149], ["N", 0.6665, 0.1646, 0.0152], ["N", 0.8338, 0.4978, 0.0148], ["N", 0.9989, 0.8296, 0.0135], ["N", 0.0018, 0.3324, 0.0138], ["Ga", 0.1672, 0.6677, 0.0564], ["Ga", 0.3325, 0.9997, 0.0565], ["Ga", 0.1671, 0.1673, 0.0565], ["Ga", 0.3329, 0.5006, 0.0564], ["Ga", 0.4997, 0.8325, 0.0566], ["Ga", 0.4995, 0.3324, 0.0568], ["Ga", 0.6673, 0.6663, 0.0572], ["Ga", 0.8333, 0.9971, 0.0581], ["Ga", 0.6645, 0.1665, 0.0582], ["Ga", 0.8335, 0.5002, 0.057], ["Ga", 0.0001, 0.832, 0.0564], ["Ga", 0.0031, 0.3359, 0.0575], ["N", 0.0, 0.5, 0.071], ["N", 0.1667, 0.8333, 0.071], ["N", 0.0, 0.0, 0.071], ["N", 0.1667, 0.3333, 0.071], ["N", 0.3333, 0.6667, 0.071], ["N", 0.3333, 0.1667, 0.071], ["N", 0.5, 0.5, 0.071], ["N", 0.6667, 0.8333, 0.071], ["N", 0.5, 0.0, 0.071], ["N", 0.6667, 0.3333, 0.071], ["N", 0.8333, 0.6667, 0.071], ["N", 0.8333, 0.1667, 0.071], ["Ga", 0.0, 0.5, 0.114], ["Ga", 0.1667, 0.8333, 0.114], ["Ga", 0.0, 0.0, 0.114], ["Ga", 0.1667, 0.3333, 0.114], ["Ga", 0.3333, 0.6667, 0.114], ["Ga", 0.3333, 0.1667, 0.114], ["Ga", 0.5, 0.5, 0.114], ["Ga", 0.6667, 0.8333, 0.114], ["Ga", 0.5, 0.0, 0.114], ["Ga", 0.6667, 0.3333, 0.114], ["Ga", 0.8333, 0.6667, 0.114], ["Ga", 0.8333, 0.1667, 0.114], ["N", 0.1667, 0.6667, 0.128], ["N", 0.3333, 1.0, 0.128], ["N", 0.1667, 0.1667, 0.128], ["N", 0.3333, 0.5, 0.128], ["N", 0.5, 0.8333, 0.128], ["N", 0.5, 0.3333, 0.128], ["N", 0.6667, 0.6667, 0.128], ["N", 0.8333, 1.0, 0.128], ["N", 0.6667, 0.1667, 0.128], ["N", 0.8333, 0.5, 0.128], ["N", 0.0, 0.8333, 0.128], ["N", 1.0, 0.3333, 0.128], ["Ga", 0.1667, 0.6667, 0.1709], ["Ga", 0.3333, 1.0, 0.1709], ["Ga", 0.1667, 0.1667, 0.1709], ["Ga", 0.3333, 0.5, 0.1709], ["Ga", 0.5, 0.8333, 0.1709], ["Ga", 0.5, 0.3333, 0.1709], ["Ga", 0.6667, 0.6667, 0.1709], ["Ga", 0.8333, 1.0, 0.1709], ["Ga", 0.6667, 0.1667, 0.1709], ["Ga", 0.8333, 0.5, 0.1709], ["Ga", 0.0, 0.8333, 0.1709], ["Ga", 1.0, 0.3333, 0.1709], ["N", 0.0, 0.5, 0.185], ["N", 0.1667, 0.8333, 0.185], ["N", 0.0, 0.0, 0.185], ["N", 0.1667, 0.3333, 0.185], ["N", 0.3333, 0.6667, 0.185], ["N", 0.3333, 0.1667, 0.185], ["N", 0.5, 0.5, 0.185], ["N", 0.6667, 0.8333, 0.185], ["N", 0.5, 0.0, 0.185], ["N", 0.6667, 0.3333, 0.185], ["N", 0.8333, 0.6667, 0.185], ["N", 0.8333, 0.1667, 0.185], ["Ga", 0.0, 0.5, 0.2279], ["Ga", 0.1667, 0.8333, 0.2279], ["Ga", 0.0, 0.0, 0.2279], ["Ga", 0.1667, 0.3333, 0.2279], ["Ga", 0.3333, 0.6667, 0.2279], ["Ga", 0.3333, 0.1667, 0.2279], ["Ga", 0.5, 0.5, 0.2279], ["Ga", 0.6667, 0.8333, 0.2279], ["Ga", 0.5, 0.0, 0.2279], ["Ga", 0.6667, 0.3333, 0.2279], ["Ga", 0.8333, 0.6667, 0.2279], ["Ga", 0.8333, 0.1667, 0.2279], ["N", 0.1667, 0.6667, 0.242], ["N", 0.3333, 1.0, 0.242], ["N", 0.1667, 0.1667, 0.242], ["N", 0.3333, 0.5, 0.242], ["N", 0.5, 0.8333, 0.242], ["N", 0.5, 0.3333, 0.242], ["N", 0.6667, 0.6667, 0.242], ["N", 0.8333, 1.0, 0.242], ["N", 0.6667, 0.1667, 0.242], ["N", 0.8333, 0.5, 0.242], ["N", 0.0, 0.8333, 0.242], ["N", 1.0, 0.3333, 0.242], ["H", 0.3333, 1.0, 0.2643], ["H", 0.1667, 0.1667, 0.2643], ["H", 0.3333, 0.5, 0.2643], ["H", 0.5, 0.8333, 0.2643], ["H", 0.6667, 0.6667, 0.2643], ["H", 0.6667, 0.1667, 0.2643], ["H", 0.8333, 0.5, 0.2643], ["H", 0.0, 0.8333, 0.2643], ["H", 1.0, 0.3333, 0.2643], ["O", 0.424, 0.7265, 0.7774], ["Sm", 0.5183, 0.838, 0.6839], ["Sm", 0.6058, 0.1523, 0.8649], ["Sm", 0.6265, 0.9481, 0.9308], ["Sm", 0.8319, 0.8322, 0.6829], ["Sm", 0.0988, 0.4496, 0.8652], ["O", 0.3153, 0.1551, 0.9591], ["Sm", 0.0974, 0.9107, 0.7437], ["O", 0.1782, 0.8368, 0.9578], ["O", 0.4424, 0.4726, 0.7781], ["O", 0.7305, 0.1081, 0.7797], ["Sm", 0.3352, 0.9967, 0.6849], ["Sm", 0.8388, 0.8159, 0.9318], ["O", 0.9751, 0.4902, 0.8981], ["O", 0.8531, 0.1834, 0.658], ["O", 0.9918, 0.9853, 0.6553], ["O", 0.0802, 0.8474, 0.829], ["O", 0.1489, 0.085, 0.7783], ["O", 0.5234, 0.0262, 0.7142], ["O", 0.1741, 0.3363, 0.9569], ["Sm", 0.8216, 0.0218, 0.7419], ["O", 0.499, 0.5006, 0.9619], ["O", 0.7258, 0.8401, 0.7788], ["O", 0.8546, 0.6621, 0.7115], ["O", 0.8365, 0.1992, 0.7192], ["O", 0.0016, 0.489, 0.6561], ["O", 0.6709, 0.8339, 0.6558], ["O", 0.6965, 0.8516, 0.8958], ["O", 0.2367, 0.8478, 0.7755], ["O", 0.1684, 0.3318, 0.6573], ["Sm", 0.5484, 0.6646, 0.7468], ["O", 0.836, 0.6604, 0.6558], ["O", 0.182, 0.8422, 0.6549], ["Sm", 0.1407, 0.6568, 0.9298], ["O", 0.5143, 0.0103, 0.9607], ["O", 0.6947, 0.3492, 0.7178], ["Sm", 0.2334, 0.6834, 0.7431], ["O", 0.3905, 0.6646, 0.717], ["O", 0.824, 0.1323, 0.9201], ["O", 0.6812, 0.8305, 0.9601], ["O", 0.523, 0.7571, 0.8399], ["O", 0.0505, 0.5217, 0.7742], ["O", 0.7443, 0.3835, 0.7819], ["Sm", 0.6858, 0.1842, 0.6817], ["Sm", 0.1324, 0.9486, 0.872], ["Sm", 0.5848, 0.9028, 0.8032], ["O", 0.9941, 0.9732, 0.9011], ["O", 0.2909, 0.1228, 0.9009], ["Sm", 0.1456, 0.1439, 0.683], ["O", 0.5729, 0.3171, 0.8476], ["O", 0.19, 0.3238, 0.7147], ["O", 0.7694, 0.6327, 0.8985], ["O", 0.2292, 0.6417, 0.8366], ["O", 0.4587, 0.9836, 0.8317], ["O", 0.4975, 0.4747, 0.7178], ["Sm", 0.3116, 0.0276, 0.8038], ["O", 0.9217, 0.9897, 0.8359], ["O", 0.6797, 0.8438, 0.7162], ["Sm", 0.3514, 0.0079, 0.9325], ["O", 0.7358, 0.6158, 0.8337], ["Sm", 0.0277, 0.6685, 0.6797], ["Sm", 0.3699, 0.7977, 0.868], ["O", 0.513, 0.5024, 0.6559], ["Sm", 0.8048, 0.4981, 0.8689], ["Sm", 0.8901, 0.3231, 0.8036], ["Sm", 0.8813, 0.0674, 0.8777], ["Sm", 0.3727, 0.3031, 0.8709], ["Sm", 0.6162, 0.1881, 0.7509], ["O", 0.8065, 0.1896, 0.8489], ["O", 0.8135, 0.6422, 0.9592], ["Sm", 0.0131, 0.3492, 0.6894], ["O", 0.4348, 0.4685, 0.8389], ["O", 0.5097, 0.004, 0.6564], ["Sm", 0.6084, 0.6534, 0.8688], ["O", 0.5002, 0.9835, 0.8975], ["O", 0.32, 0.1549, 0.6578], ["Sm", 0.1415, 0.1491, 0.9324], ["O", 0.942, 0.4875, 0.8358], ["O", 0.6827, 0.3263, 0.9005], ["O", 0.0433, 0.5332, 0.7152], ["O", 0.9418, 0.72, 0.7737], ["Sm", 0.3479, 0.5161, 0.9347], ["O", 0.3256, 0.6738, 0.9579], ["O", 0.1213, 0.2607, 0.879], ["Sm", 0.353, 0.4959, 0.6831], ["Sm", 0.8677, 0.8032, 0.8082], ["Sm", 0.0851, 0.675, 0.8077], ["Sm", 0.8419, 0.3302, 0.9315], ["Sm", 0.6604, 0.4831, 0.6849], ["O", 0.3516, 0.6681, 0.6578], ["Sm", 0.3412, 0.554, 0.8106], ["O", 0.271, 0.1042, 0.7183], ["O", 0.0015, 0.4895, 0.96], ["O", 0.9898, 0.9923, 0.9606], ["Sm", 0.1054, 0.1636, 0.8183], ["O", 0.4779, 0.4793, 0.9018], ["O", 0.4554, 0.2106, 0.777], ["Sm", 0.5772, 0.415, 0.806], ["O", 0.275, 0.6023, 0.8971], ["O", 0.186, 0.8171, 0.7145], ["O", 0.2106, 0.8293, 0.8951], ["O", 0.6619, 0.3312, 0.6556], ["Sm", 0.6374, 0.4667, 0.934], ["O", 0.6827, 0.328, 0.9608], ["O", 0.9762, 0.9878, 0.718], ["Sm", 0.3341, 0.291, 0.7451], ["O", 0.1121, 0.3605, 0.8166], ["O", 0.2587, 0.1298, 0.8396], ["Sm", 0.8775, 0.5259, 0.7451]]}, "structure_after_r2scan": {"lattice_angstrom": [[9.567, 5.524, 0.0], [-9.567, 5.524, 0.0], [0.0, 0.0, 45.58]], "sites_fractional": [["Ga", 0.9975, 0.495, 0.6142], ["Ga", 0.1697, 0.8375, 0.6128], ["Ga", 0.9989, 0.997, 0.6122], ["Ga", 0.1663, 0.3341, 0.6139], ["Ga", 0.3319, 0.6683, 0.6159], ["Ga", 0.336, 0.1698, 0.6153], ["Ga", 0.5027, 0.5023, 0.6136], ["Ga", 0.6658, 0.8328, 0.6131], ["Ga", 0.5022, 0.0019, 0.6132], ["Ga", 0.6667, 0.3345, 0.6133], ["Ga", 0.8335, 0.6655, 0.6132], ["Ga", 0.8385, 0.1658, 0.6162], ["N", 0.1652, 0.6655, 0.6012], ["N", 0.3371, 0.0047, 0.6003], ["N", 0.1679, 0.1674, 0.6009], ["N", 0.3338, 0.5021, 0.6013], ["N", 0.498, 0.8329, 0.6006], ["N", 0.4999, 0.3342, 0.6003], ["N", 0.6684, 0.6678, 0.5998], ["N", 0.8328, 0.0002, 0.6003], ["N", 0.6719, 0.1682, 0.6012], ["N", 0.8339, 0.4993, 0.6001], ["N", 0.0004, 0.8314, 0.5995], ["N", 0.0001, 0.3314, 0.6004], ["Ga", 0.1666, 0.6661, 0.5587], ["Ga", 0.3341, 0.0012, 0.5581], ["Ga", 0.1675, 0.1672, 0.5584], ["Ga", 0.3333, 0.5006, 0.5587], ["Ga", 0.4992, 0.8329, 0.5583], ["Ga", 0.4996, 0.3332, 0.5582], ["Ga", 0.667, 0.6668, 0.5579], ["Ga", 0.833, 0.0007, 0.5581], ["Ga", 0.6681, 0.167, 0.5586], ["Ga", 0.8336, 0.5, 0.558], ["Ga", 0.9999, 0.8327, 0.5576], ["Ga", 0.9996, 0.3327, 0.5583], ["N", 0.0, 0.5, 0.5445], ["N", 0.1667, 0.8333, 0.5445], ["N", 0.0, 0.0, 0.5445], ["N", 0.1667, 0.3333, 0.5445], ["N", 0.3333, 0.6667, 0.5445], ["N", 0.3333, 0.1667, 0.5445], ["N", 0.5, 0.5, 0.5445], ["N", 0.6667, 0.8333, 0.5445], ["N", 0.5, 0.0, 0.5445], ["N", 0.6667, 0.3333, 0.5445], ["N", 0.8333, 0.6667, 0.5445], ["N", 0.8333, 0.1667, 0.5445], ["Ga", 0.0, 0.5, 0.5016], ["Ga", 0.1667, 0.8333, 0.5016], ["Ga", 0.0, 0.0, 0.5016], ["Ga", 0.1667, 0.3333, 0.5016], ["Ga", 0.3333, 0.6667, 0.5016], ["Ga", 0.3333, 0.1667, 0.5016], ["Ga", 0.5, 0.5, 0.5016], ["Ga", 0.6667, 0.8333, 0.5016], ["Ga", 0.5, 0.0, 0.5016], ["Ga", 0.6667, 0.3333, 0.5016], ["Ga", 0.8333, 0.6667, 0.5016], ["Ga", 0.8333, 0.1667, 0.5016], ["N", 0.1667, 0.6667, 0.4876], ["N", 0.3333, 1.0, 0.4876], ["N", 0.1667, 0.1667, 0.4876], ["N", 0.3333, 0.5, 0.4876], ["N", 0.5, 0.8333, 0.4876], ["N", 0.5, 0.3333, 0.4876], ["N", 0.6667, 0.6667, 0.4876], ["N", 0.8333, 1.0, 0.4876], ["N", 0.6667, 0.1667, 0.4876], ["N", 0.8333, 0.5, 0.4876], ["N", 0.0, 0.8333, 0.4876], ["N", 1.0, 0.3333, 0.4876], ["Ga", 0.1667, 0.6667, 0.4446], ["Ga", 0.3333, 1.0, 0.4446], ["Ga", 0.1667, 0.1667, 0.4446], ["Ga", 0.3333, 0.5, 0.4446], ["Ga", 0.5, 0.8333, 0.4446], ["Ga", 0.5, 0.3333, 0.4446], ["Ga", 0.6667, 0.6667, 0.4446], ["Ga", 0.8333, 1.0, 0.4446], ["Ga", 0.6667, 0.1667, 0.4446], ["Ga", 0.8333, 0.5, 0.4446], ["Ga", 0.0, 0.8333, 0.4446], ["Ga", 1.0, 0.3333, 0.4446], ["N", 0.0, 0.5, 0.4306], ["N", 0.1667, 0.8333, 0.4306], ["N", 0.0, 0.0, 0.4306], ["N", 0.1667, 0.3333, 0.4306], ["N", 0.3333, 0.6667, 0.4306], ["N", 0.3333, 0.1667, 0.4306], ["N", 0.5, 0.5, 0.4306], ["N", 0.6667, 0.8333, 0.4306], ["N", 0.5, 0.0, 0.4306], ["N", 0.6667, 0.3333, 0.4306], ["N", 0.8333, 0.6667, 0.4306], ["N", 0.8333, 0.1667, 0.4306], ["Ga", 0.0, 0.5, 0.3876], ["Ga", 0.1667, 0.8333, 0.3876], ["Ga", 0.0, 0.0, 0.3876], ["Ga", 0.1667, 0.3333, 0.3876], ["Ga", 0.3333, 0.6667, 0.3876], ["Ga", 0.3333, 0.1667, 0.3876], ["Ga", 0.5, 0.5, 0.3876], ["Ga", 0.6667, 0.8333, 0.3876], ["Ga", 0.5, 0.0, 0.3876], ["Ga", 0.6667, 0.3333, 0.3876], ["Ga", 0.8333, 0.6667, 0.3876], ["Ga", 0.8333, 0.1667, 0.3876], ["N", 0.1667, 0.6667, 0.3736], ["N", 0.3333, 1.0, 0.3736], ["N", 0.1667, 0.1667, 0.3736], ["N", 0.3333, 0.5, 0.3736], ["N", 0.5, 0.8333, 0.3736], ["N", 0.5, 0.3333, 0.3736], ["N", 0.6667, 0.6667, 0.3736], ["N", 0.8333, 1.0, 0.3736], ["N", 0.6667, 0.1667, 0.3736], ["N", 0.8333, 0.5, 0.3736], ["N", 0.0, 0.8333, 0.3736], ["N", 1.0, 0.3333, 0.3736], ["H", 0.3333, 1.0, 0.3512], ["H", 0.1667, 0.1667, 0.3512], ["H", 0.3333, 0.5, 0.3512], ["H", 0.5, 0.8333, 0.3512], ["H", 0.6667, 0.6667, 0.3512], ["H", 0.6667, 0.1667, 0.3512], ["H", 0.8333, 0.5, 0.3512], ["H", 0.0, 0.8333, 0.3512], ["H", 1.0, 0.3333, 0.3512], ["Ga", 0.9984, 0.5003, 0.0016], ["Ga", 0.1642, 0.8349, 0.9995], ["Ga", 0.0004, 0.9981, 0.0014], ["Ga", 0.1655, 0.3338, 0.9996], ["Ga", 0.3337, 0.6744, 0.9994], ["Ga", 0.3325, 0.1702, 0.9994], ["Ga", 0.5001, 0.5003, 0.0034], ["Ga", 0.665, 0.8257, 0.0023], ["Ga", 0.4998, 0.0024, 0.0026], ["Ga", 0.6679, 0.3331, 0.0026], ["Ga", 0.8317, 0.6611, 0.0004], ["Ga", 0.8325, 0.1643, 0.0097], ["N", 0.1663, 0.669, 0.0142], ["N", 0.3312, 0.0018, 0.0143], ["N", 0.1653, 0.1684, 0.0144], ["N", 0.33, 0.5034, 0.0139], ["N", 0.5013, 0.8345, 0.0148], ["N", 0.4991, 0.3313, 0.0153], ["N", 0.6686, 0.6641, 0.0163], ["N", 0.832, 0.9968, 0.0153], ["N", 0.6673, 0.1664, 0.0167], ["N", 0.8342, 0.499, 0.016], ["N", 0.9976, 0.8305, 0.0145], ["N", 0.0002, 0.3324, 0.0151], ["Ga", 0.1673, 0.668, 0.0567], ["Ga", 0.3319, 0.0002, 0.0568], ["Ga", 0.1672, 0.1673, 0.0568], ["Ga", 0.3326, 0.501, 0.0567], ["Ga", 0.4995, 0.8328, 0.0572], ["Ga", 0.4992, 0.3324, 0.0574], ["Ga", 0.6676, 0.666, 0.0579], ["Ga", 0.8334, 0.9975, 0.0583], ["Ga", 0.665, 0.1668, 0.059], ["Ga", 0.8336, 0.5007, 0.0577], ["Ga", 0.9998, 0.8321, 0.0569], ["Ga", 0.0026, 0.3356, 0.0581], ["N", 0.0, 0.5, 0.071], ["N", 0.1667, 0.8333, 0.071], ["N", 0.0, 0.0, 0.071], ["N", 0.1667, 0.3333, 0.071], ["N", 0.3333, 0.6667, 0.071], ["N", 0.3333, 0.1667, 0.071], ["N", 0.5, 0.5, 0.071], ["N", 0.6667, 0.8333, 0.071], ["N", 0.5, 0.0, 0.071], ["N", 0.6667, 0.3333, 0.071], ["N", 0.8333, 0.6667, 0.071], ["N", 0.8333, 0.1667, 0.071], ["Ga", 0.0, 0.5, 0.114], ["Ga", 0.1667, 0.8333, 0.114], ["Ga", 0.0, 0.0, 0.114], ["Ga", 0.1667, 0.3333, 0.114], ["Ga", 0.3333, 0.6667, 0.114], ["Ga", 0.3333, 0.1667, 0.114], ["Ga", 0.5, 0.5, 0.114], ["Ga", 0.6667, 0.8333, 0.114], ["Ga", 0.5, 0.0, 0.114], ["Ga", 0.6667, 0.3333, 0.114], ["Ga", 0.8333, 0.6667, 0.114], ["Ga", 0.8333, 0.1667, 0.114], ["N", 0.1667, 0.6667, 0.128], ["N", 0.3333, 1.0, 0.128], ["N", 0.1667, 0.1667, 0.128], ["N", 0.3333, 0.5, 0.128], ["N", 0.5, 0.8333, 0.128], ["N", 0.5, 0.3333, 0.128], ["N", 0.6667, 0.6667, 0.128], ["N", 0.8333, 1.0, 0.128], ["N", 0.6667, 0.1667, 0.128], ["N", 0.8333, 0.5, 0.128], ["N", 0.0, 0.8333, 0.128], ["N", 1.0, 0.3333, 0.128], ["Ga", 0.1667, 0.6667, 0.1709], ["Ga", 0.3333, 1.0, 0.1709], ["Ga", 0.1667, 0.1667, 0.1709], ["Ga", 0.3333, 0.5, 0.1709], ["Ga", 0.5, 0.8333, 0.1709], ["Ga", 0.5, 0.3333, 0.1709], ["Ga", 0.6667, 0.6667, 0.1709], ["Ga", 0.8333, 1.0, 0.1709], ["Ga", 0.6667, 0.1667, 0.1709], ["Ga", 0.8333, 0.5, 0.1709], ["Ga", 0.0, 0.8333, 0.1709], ["Ga", 1.0, 0.3333, 0.1709], ["N", 0.0, 0.5, 0.185], ["N", 0.1667, 0.8333, 0.185], ["N", 0.0, 0.0, 0.185], ["N", 0.1667, 0.3333, 0.185], ["N", 0.3333, 0.6667, 0.185], ["N", 0.3333, 0.1667, 0.185], ["N", 0.5, 0.5, 0.185], ["N", 0.6667, 0.8333, 0.185], ["N", 0.5, 0.0, 0.185], ["N", 0.6667, 0.3333, 0.185], ["N", 0.8333, 0.6667, 0.185], ["N", 0.8333, 0.1667, 0.185], ["Ga", 0.0, 0.5, 0.2279], ["Ga", 0.1667, 0.8333, 0.2279], ["Ga", 0.0, 0.0, 0.2279], ["Ga", 0.1667, 0.3333, 0.2279], ["Ga", 0.3333, 0.6667, 0.2279], ["Ga", 0.3333, 0.1667, 0.2279], ["Ga", 0.5, 0.5, 0.2279], ["Ga", 0.6667, 0.8333, 0.2279], ["Ga", 0.5, 0.0, 0.2279], ["Ga", 0.6667, 0.3333, 0.2279], ["Ga", 0.8333, 0.6667, 0.2279], ["Ga", 0.8333, 0.1667, 0.2279], ["N", 0.1667, 0.6667, 0.242], ["N", 0.3333, 1.0, 0.242], ["N", 0.1667, 0.1667, 0.242], ["N", 0.3333, 0.5, 0.242], ["N", 0.5, 0.8333, 0.242], ["N", 0.5, 0.3333, 0.242], ["N", 0.6667, 0.6667, 0.242], ["N", 0.8333, 1.0, 0.242], ["N", 0.6667, 0.1667, 0.242], ["N", 0.8333, 0.5, 0.242], ["N", 0.0, 0.8333, 0.242], ["N", 1.0, 0.3333, 0.242], ["H", 0.3333, 1.0, 0.2643], ["H", 0.1667, 0.1667, 0.2643], ["H", 0.3333, 0.5, 0.2643], ["H", 0.5, 0.8333, 0.2643], ["H", 0.6667, 0.6667, 0.2643], ["H", 0.6667, 0.1667, 0.2643], ["H", 0.8333, 0.5, 0.2643], ["H", 0.0, 0.8333, 0.2643], ["H", 1.0, 0.3333, 0.2643], ["O", 0.4306, 0.7405, 0.7768], ["Sm", 0.516, 0.8435, 0.683], ["Sm", 0.5966, 0.1506, 0.8672], ["Sm", 0.6086, 0.9299, 0.9355], ["Sm", 0.828, 0.8346, 0.6805], ["Sm", 0.0883, 0.4438, 0.8662], ["O", 0.3187, 0.173, 0.9595], ["Sm", 0.0855, 0.9068, 0.7421], ["O", 0.1683, 0.84, 0.9593], ["O", 0.4421, 0.4796, 0.7775], ["O", 0.7367, 0.1154, 0.7803], ["Sm", 0.3366, 0.0044, 0.6835], ["Sm", 0.8349, 0.8109, 0.9334], ["O", 0.9639, 0.484, 0.9002], ["O", 0.8518, 0.1698, 0.6568], ["O", 0.9925, 0.983, 0.6518], ["O", 0.0736, 0.8714, 0.8252], ["O", 0.0869, 0.088, 0.7719], ["O", 0.519, 0.0241, 0.7128], ["O", 0.1602, 0.3372, 0.959], ["Sm", 0.8466, 0.0367, 0.7431], ["O", 0.4986, 0.501, 0.9641], ["O", 0.7279, 0.8418, 0.7756], ["O", 0.8559, 0.669, 0.711], ["O", 0.8302, 0.207, 0.721], ["O", 0.9865, 0.4788, 0.6543], ["O", 0.6615, 0.8299, 0.653], ["O", 0.6761, 0.8451, 0.8964], ["O", 0.2333, 0.8573, 0.7743], ["O", 0.1632, 0.3349, 0.6546], ["Sm", 0.5552, 0.672, 0.7454], ["O", 0.8336, 0.6589, 0.6535], ["O", 0.1801, 0.8523, 0.6525], ["Sm", 0.1315, 0.6551, 0.9314], ["O", 0.52, 0.0273, 0.9635], ["O", 0.6855, 0.3466, 0.7167], ["Sm", 0.2375, 0.6911, 0.7427], ["O", 0.3913, 0.6681, 0.7159], ["O", 0.8232, 0.1111, 0.926], ["O", 0.6719, 0.8095, 0.9629], ["O", 0.5162, 0.7483, 0.8395], ["O", 0.0569, 0.5224, 0.7747], ["O", 0.7384, 0.3815, 0.7818], ["Sm", 0.6862, 0.1869, 0.6797], ["Sm", 0.1278, 0.941, 0.8725], ["Sm", 0.6031, 0.9099, 0.8047], ["O", 0.983, 0.9658, 0.8999], ["O", 0.2836, 0.1184, 0.9009], ["Sm", 0.1459, 0.1475, 0.6796], ["O", 0.5584, 0.3125, 0.8491], ["O", 0.1798, 0.3259, 0.7135], ["O", 0.7716, 0.6318, 0.8993], ["O", 0.2232, 0.6467, 0.8381], ["O", 0.4592, 0.9796, 0.8331], ["O", 0.4887, 0.4734, 0.7164], ["Sm", 0.3205, 0.0288, 0.806], ["O", 0.8597, 0.9801, 0.8324], ["O", 0.6864, 0.86, 0.715], ["Sm", 0.3487, 0.0123, 0.9347], ["O", 0.7335, 0.6088, 0.8341], ["Sm", 0.0276, 0.6706, 0.6772], ["Sm", 0.3771, 0.7922, 0.8704], ["O", 0.5118, 0.5101, 0.6535], ["Sm", 0.794, 0.4851, 0.8696], ["Sm", 0.8903, 0.3249, 0.8034], ["Sm", 0.8622, 0.0601, 0.8793], ["Sm", 0.3508, 0.3042, 0.8715], ["Sm", 0.6081, 0.1801, 0.7502], ["O", 0.8163, 0.2183, 0.8538], ["O", 0.8216, 0.6374, 0.9606], ["Sm", 0.0083, 0.3467, 0.6894], ["O", 0.4313, 0.4721, 0.8386], ["O", 0.5096, 0.0094, 0.6537], ["Sm", 0.605, 0.6477, 0.8692], ["O", 0.4948, 0.9832, 0.9006], ["O", 0.3322, 0.1716, 0.6557], ["Sm", 0.1298, 0.1526, 0.9322], ["O", 0.9412, 0.496, 0.8358], ["O", 0.671, 0.314, 0.9037], ["O", 0.0462, 0.537, 0.7142], ["O", 0.9342, 0.7131, 0.7727], ["Sm", 0.3433, 0.5166, 0.9375], ["O", 0.3395, 0.6966, 0.9585], ["O", 0.1119, 0.2544, 0.8828], ["Sm", 0.3472, 0.5, 0.6809], ["Sm", 0.8532, 0.7958, 0.8071], ["Sm", 0.0815, 0.6819, 0.8078], ["Sm", 0.8371, 0.3156, 0.9344], ["Sm", 0.6559, 0.4856, 0.6836], ["O", 0.3357, 0.6726, 0.6563], ["Sm", 0.3344, 0.5583, 0.8097], ["O", 0.2707, 0.1093, 0.7179], ["O", 0.0003, 0.4837, 0.9623], ["O", 0.9893, 0.9897, 0.9619], ["Sm", 0.074, 0.1428, 0.817], ["O", 0.4736, 0.4799, 0.9034], ["O", 0.4415, 0.209, 0.7769], ["Sm", 0.5695, 0.4134, 0.8058], ["O", 0.2665, 0.5948, 0.8985], ["O", 0.1861, 0.8208, 0.7127], ["O", 0.2071, 0.8249, 0.8958], ["O", 0.6589, 0.334, 0.6533], ["Sm", 0.6336, 0.4604, 0.9356], ["O", 0.6807, 0.3237, 0.9636], ["O", 0.9803, 0.9935, 0.7129], ["Sm", 0.3185, 0.2938, 0.7451], ["O", 0.1097, 0.3557, 0.8184], ["O", 0.2464, 0.1323, 0.8381], ["Sm", 0.8738, 0.5207, 0.7438]]}, "definitions": "The barrier for holes is the channel's valence edge less the insulator's, and that for electrons is the insulator's conduction edge less the channel's. By our own rule, the glass's valence edge passes over one filled level for every 20 anions, which in oxides usually puts it 0.2 to 0.7 eV under the highest, and with nitrogen can put it further. Its conduction edge passes over up to as many empty levels that are spread over fewer than ten atoms.", "run_times": ["r²SCAN and HSE06 on the channel's crystal in our DFT code (4 atoms): 11 s on 16 vCPUs (Intel Xeon).", "melt, quench and vibrations of the glass with PET-MAD, 6 runs (95 atoms): 1,280 to 1,773 s each on 4 vCPUs (AMD EPYC).", "r²SCAN relaxation of the glass in our DFT code, 6 runs (95 atoms): 160 to 521 s each on 16 vCPUs (AMD EPYC, Intel Xeon).", "levels of the glass in our DFT code, once with HSE06 and twice with dielectric-dependent PBE0, 6 runs (95 atoms): 225 to 435 s each on 16 vCPUs (AMD EPYC, Intel Xeon).", "melt and quench of the insulator on the channel with PET-MAD, 10 runs (277 atoms): 1,149 to 1,842 s each on 16 vCPUs (AMD EPYC).", "r²SCAN relaxation of the stack in our DFT code, 10 runs (367 atoms): 485 to 1,009 s each on 16 vCPUs (AMD EPYC, Intel Xeon)."]}